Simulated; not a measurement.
{"formula": "Ti5Fe4Cu", "space_group": "P4/mmm", "property": "electron–phonon coupling and superconductivity", "method": {"name": "An attempt at harmonic phonons and their coupling to the electrons by linear response in r²SCAN, without spin–orbit coupling", "program": "dft", "known_error": "In our tests, several metals that have been made had an imaginary phonon in PBEsol, and of the 48 that didn't, three had one in r²SCAN."}, "notes": ["The run wasn't on the structure given, but on the one to which it relaxes again in r²SCAN without moments.", "The remaining notes are on the crystal's structure and ground state.", "r²SCAN puts the magnetic metals Cr, Fe and Co too low in energy beside many of their compounds, so one that has been made can seem unstable, most of all where that element is among its competing phases.", "r²SCAN can give a metal moments that are too large, or that the real one lacks, and can choose the wrong order."], "caution": "The crystal's structure or ground state is in some doubt; see the notes after the results.", "structure": {"cell": {"a": 2.975, "c": 15.047}, "sites": [["Ti", "1a", 0, 0, 0], ["Ti", "2g", 0, 0, 0.1959], ["Ti", "2g", 0, 0, 0.3916], ["Fe", "2h", 0.5, 0.5, 0.0984], ["Fe", "2h", 0.5, 0.5, 0.2974], ["Cu", "1d", 0.5, 0.5, 0.5]], "relaxed_in": "r²SCAN", "starting_structure": "a calculated one from the Alexandria database"}, "values": {"electron_phonon_coupling_lambda": null, "superconducting_temperature_K": null}, "ground_state": {"method": "r²SCAN", "program": "dft", "energy_above_hull_meV_per_atom": 24, "magnetic_order": "ferrimagnetic", "kind_of_order_is_decided_in_this_method": false}, "notes_on_the_results": {"notes": ["No value is given. The ground state has moments, which a run in PBEsol didn't keep, and this calculation is of the crystal without them.", "In r²SCAN it has an imaginary harmonic phonon, of 2.7i meV at q = (0.2, 0.2, 0) in the reciprocal axes of the cell that is given. The crystal may distort, or be held by its atoms' own motion, or the functional may be wrong. A mode this small can also come from too few k-points. In that phonon, Cu has 62% of the atoms' mean square displacement and Ti 35%. That displacement is 68% along c and 32% in the plane of a and b. Of the mean square motion between Cu and its nearest neighbours (Ti), 15% is along the bonds and the rest across them. There were 2 runs, in which the phonons' mesh, the k-points and the Fermi surface's mesh stood for supercells of the following widths. At 12, 35 and 94 Å, some phonons came out imaginary between the calculated wavevectors. At 15, 29 and 117 Å, a calculated phonon was imaginary, at 2.7i meV.", "The remaining notes are on the crystal's structure and ground state.", "The magnetic order is undecided, since the lowest states are too close to rank with confidence."]}, "run_times": {"this_property": ["r²SCAN single point, 2 runs (10 atoms): 6 s (64 k-points) and 19 s (676 k-points) on 4 vCPUs (Intel Xeon).", "r²SCAN relaxation (10 atoms, 324 k-points, 6 steps): 21 s on 16 vCPUs (Intel Xeon).", "r²SCAN DFPT electron–phonon coupling with its ground state, Boltzmann resistivity and Eliashberg equations, completed despite an imaginary phonon (10 atoms, 432 k-points, 16-point q-mesh, 8,192-point fine k- and q-mesh): 19 min on 60 vCPUs (Intel Xeon).", "r²SCAN DFPT electron–phonon coupling with its ground state, Boltzmann resistivity and Eliashberg equations, stopped early after an imaginary phonon (10 atoms, 200 k-points, 25-point q-mesh): 3.9 min on 60 vCPUs (Intel Xeon).", "Together these used 23 vCPU-hours."]}}